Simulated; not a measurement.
{"formula": "Ba7Ca2Mn3V2O20", "space_group": "R-3m", "property": "dielectric response", "method": {"name": "r²SCAN+U (U = 1.7 eV on Mn and 1 eV on V) finite displacements for the vibrations and the Born charges, by forces and Berry phases, and HSE06 perturbation theory for the electronic permittivity, at 0 K, in its magnetic order and averaged over that order's domains", "program": "dft", "known_error": "In our tests of this method on magnetic insulators in which HSE06 gave a value, most of them with a U, the electronic permittivity was typically 5% from the measured one (12 crystals, whose mean errors reached 10%), and the static one typically 7% (15, many measured at room temperature, whose mean errors reached 21%)."}, "notes": ["Perturbation theory here doesn't take r²SCAN with spin, so the electronic permittivity is HSE06's, on the same structure.", "The indices and the reflectance, at normal incidence, hold well below the gap and above the vibrations, and the polarisability is by Clausius and Mossotti's relation. A single permittivity is a mean over directions, and the single index and the reflectance follow from the mean electronic permittivity. The principal indices are listed lowest first, and the birefringence is their spread.", "Tensors have x along a and y in the plane of a and b, and a Born tensor is that of the atom at its site's listed position, with a row for each direction of the field. An element's sites are numbered in the structure's order.", "The listed frequencies are harmonic, at Γ and transverse, with each degenerate set given once, and a negative one is imaginary. Stability away from Γ wasn't calculated.", "The remaining notes are on the crystal's structure and ground state.", "In our tests on oxides, the gap in r²SCAN with a U missed measured ones by 0.5 eV on average, and was about as often too wide as too narrow.", "r²SCAN+U can choose the wrong magnetic order, or give one to a crystal that really has none."], "caution": "Some of these results are doubtful; see the notes after them.", "values": {"static_permittivity": null, "electronic_permittivity": 3.94, "ionic_permittivity": null, "refractive_index": 1.98, "principal_refractive_indices": [1.953, 1.953, 2.046], "birefringence": 0.093, "reflectance_below_the_gap": 0.109, "electronic_polarisability_Å3_per_formula_unit": 59.9, "static_permittivity_tensor": null, "electronic_permittivity_tensor": [[3.82, 0, 0], [0, 3.82, 0], [0, 0, 4.19]], "born_charges_e": [{"site": "Ba1", "mean": 2.92, "tensor": [[2.88, 0, 0], [0, 2.88, 0], [0, 0, 3.0]]}, {"site": "Ba2", "mean": 2.68, "tensor": [[3.08, 0, 0], [0, 3.08, 0], [0, 0, 1.88]]}, {"site": "Ba3", "mean": 2.8, "tensor": [[3.15, 0, 0], [0, 3.15, 0], [0, 0, 2.11]]}, {"site": "Ba4", "mean": 2.9, "tensor": [[2.29, 0, 0], [0, 2.29, 0], [0, 0, 4.14]]}, {"site": "Ca", "mean": 3.04, "tensor": [[3.0, 0, 0], [0, 3.0, 0], [0, 0, 3.11]]}, {"site": "Mn1", "mean": 3.06, "tensor": [[2.36, 0, 0], [0, 2.36, 0], [0, 0, 4.48]]}, {"site": "Mn2", "mean": 3.28, "tensor": [[2.9, 0, 0], [0, 2.9, 0], [0, 0, 4.06]]}, {"site": "V", "mean": 3.58, "tensor": [[3.36, 0, 0], [0, 3.36, 0], [0, 0, 4.02]]}, {"site": "O1", "mean": -1.95, "tensor": [[-0.94, 0, 0], [0, -0.94, 0], [0, 0, -3.96]]}, {"site": "O2", "mean": -2.06, "tensor": [[-2.34, 0.59, 0.15], [0.59, -1.66, -0.09], [0.17, -0.1, -2.19]]}, {"site": "O3", "mean": -2.31, "tensor": [[-2.59, 0.58, -0.66], [0.58, -1.93, 0.38], [-0.65, 0.38, -2.4]]}, {"site": "O4", "mean": -2.07, "tensor": [[-2.67, 0.77, -0.58], [0.77, -1.78, 0.33], [-0.71, 0.41, -1.77]]}], "infrared_active_frequencies_cm-1": [-23, 62, 75, 98, 102, 107, 122, 133, 136, 154, 159, 185, 254, 270, 306, 331, 348, 363, 377, 386, 397, 424, 454, 525, 540, 594, 632, 713, 795, 860, 920], "permittivity_that_each_adds": null, "other_optical_frequencies_cm-1": [46, 78, 82, 87, 102, 109, 111, 122, 125, 127, 130, 132, 151, 163, 214, 228, 231, 257, 267, 329, 334, 343, 376, 382, 413, 419, 444, 527, 557, 591, 642, 743, 799, 867, 879], "highest_polar_longitudinal_frequency_cm-1": 951}, "structure": {"cell": {"a": 5.839, "c": 51.516}, "sites": [["Ba", "3a", 0, 0, 0], ["Ba", "6c", 0, 0, 0.1456], ["Ba", "6c", 0, 0, 0.2264], ["Ba", "6c", 0, 0, 0.3885], ["Ca", "6c", 0, 0, 0.0746], ["Mn", "3b", 0, 0, 0.5], ["Mn", "6c", 0, 0, 0.451], ["V", "6c", 0, 0, 0.3029], ["O", "6c", 0, 0, 0.3355], ["O", "18h", 0.1462, 0.8538, 0.4768], ["O", "18h", 0.1527, 0.8473, 0.5689], ["O", "18h", 0.1594, 0.8406, 0.7088]], "relaxed_in": "r²SCAN+U (U = 1.7 eV on Mn and 1 eV on V)", "starting_structure": "a calculated one from the Materials Project"}, "ground_state": {"method": "r²SCAN+U", "program": "dft", "energy_above_hull_meV_per_atom": 0, "magnetic_order": "antiferromagnetic"}, "notes_on_the_results": {"notes": ["The static permittivity is too unsure to count as a result. A vibration at Γ is imaginary, at 23i cm⁻¹, so in r²SCAN+U the crystal would distort, unless zero-point motion or heat holds it. The ions' response holds only at a minimum. Moving the atoms along the vibration at 23i cm⁻¹ would lower the space group to Cm or C2, or further, depending on how its components are combined. From the electrons and the real vibrations alone, the static permittivity would be 16.5 in the plane of a and b and 13.2 along c, with a mean of 15.4. That leaves out a polar vibration that came out imaginary or at zero, so a real crystal's value may be far higher for a field along that vibration's dipole.", "The lowest optical vibration's kinetic energy is 67% Ba and 32% O, and the highest one's 73% O and 26% V.", "By site, the lowest vibration's kinetic energy is 63% Ba1, 19% O1 and 11% O4.", "The structure's symmetry forbids piezoelectricity.", "For comparison, the crystal was relaxed again and calculated wholly in PBEsol, with a U of 3.9 eV on Mn and 2.4 eV on V. Its volume there is 2.1% smaller. Its gap on the k-mesh is then 2.25 eV. That gives a mean electronic permittivity of 4.52 and no firm static one, with the lowest vibration at 35i cm⁻¹. That relaxation, and any run in PBEsol with phonons or Berry phases, count in this record's times, but not in its values."]}, "run_times": {"this_property": ["r²SCAN+U finite-difference Γ-point phonons with their ground state (68 atoms, 18 k-points, spin-polarised): 72 min on 16 vCPUs (Intel Xeon).", "r²SCAN+U single point with Berry-phase polarisation, 63 runs (68 atoms, 30 k-points, spin-polarised): 61 s to 6.1 min each on 16 vCPUs, summing to 2.8 h.", "HSE06 single point (68 atoms, 6 k-points, spin-polarised): 2.3 min on 16 vCPUs (Intel Xeon).", "HSE06 DFPT permittivity and Born charges with their ground state (68 atoms, 6 k-points, further k-points of its own for the field's response, spin-polarised): 42 min on 32 vCPUs (Intel Xeon).", "PBEsol+U single point, 2 runs (68 atoms, spin-polarised): 18 s (12 k-points) and 51 s (40 k-points) on 16 vCPUs (AMD EPYC).", "PBEsol+U relaxation (68 atoms, 12 k-points, spin-polarised, 8 steps): 42 s on 16 vCPUs (AMD EPYC).", "PBEsol+U single point with band energies, 2 runs (68 atoms, 40 k-points, spin-polarised): 74 s (bands at 20 k-points) and 97 s (bands at 45 k-points) on 16 vCPUs (AMD EPYC).", "PBEsol+U DFPT Γ-point phonons, permittivity and Born charges with their ground state (68 atoms, 18 k-points, further k-points of its own for the field's response, spin-polarised): 26 min on 16 vCPUs (AMD EPYC).", "Together these used 96 vCPU-hours."]}}